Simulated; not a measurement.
{"formula": "ZrC", "space_group": "Fm-3m", "property": "the band gap in LAK, TASK, mTASK or HLE17, semilocal stand-ins for a hybrid", "method": {"name": "a meta-GGA made for gaps, starting from the crystal as relaxed in r²SCAN", "program": "VASP 6.6.1", "settings": {"functional": "LAK"}, "run_in": "LAK", "in_general": "Each meta-GGA is self-consistent on the ground state's structure and magnetic order, without spin–orbit coupling. In our tests against measured gaps, mean errors for s–p semiconductors and wide-gap insulators were: TASK +0.1 and −0.5 eV, mTASK +0.4 and +0.5, LAK −0.2 and −2.4, HLE17 −0.3 and −1.7, and r²SCAN −0.6 and −2.5. All were low for oxides with empty d shells, and TASK averaged −0.7 in oxides and fluorides. VASP gives the levels, and our own scripts find the band edges. Any check in GPAW calls Libxc through a wrapper of our own for LAK and HLE17, and makes some of its PAW files afresh."}, "values": {"band_gap_in_LAK_in_eV": 0, "excess_of_the_least_direct_gap_over_the_band_gap_in_LAK_in_eV": null}, "structure": {"cell": {"a": 4.711}, "sites": [["Zr", "4a", 0, 0, 0], ["C", "4b", 0.5, 0.5, 0.5]], "relaxed_in": "r²SCAN", "starting_structure": "a measured one from the Crystallography Open Database"}, "notes_on_the_results": {"notes": ["Band gap in LAK, by VASP, on the structure that r²SCAN gave: none, so it is a metal.", "Band gap in r²SCAN itself, by our DFT code in the ground state: none, so it is a metal."]}, "run_times": {"this_calculation": ["VASP, LAK ground state and band-edge search (2 atoms, 10×10×10 k-mesh): 23 s on 16 vCPUs (AMD EPYC)."]}}